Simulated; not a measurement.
{"formula": "WMoS4", "space_group": "Cmm2", "property": "point defect", "of": {"defect": "interstitial Mo"}, "method": {"name": "r²SCAN+rVV10 supercell at one k-point, searched from several starting structures in PBEsol, corrected for its size, and set against HSE06's band edges", "program": "VASP 6.6.1, with our DFT code for the band edges and the permittivity, and pydefect 0.10.1 for the correction", "known_error": "This sort of defect wasn't checked systematically, but donors' levels deeper than 0.1 eV were 0.4 eV from measured ones on average, and anion vacancies' 0.6 eV; formation energies were 0.5 eV off for Schottky and Frenkel pairs, nearly all in halides, and a like calculation of neutral oxygen vacancies was 0.8 eV off."}, "notes": ["Charges from +4 to −4 were calculated, in a supercell of 48 atoms whose images lie 9.6 Å apart. There, at one mean-value k-point, away from Γ, VASP relaxed 28 defect structures with PBEsol, and then, with r²SCAN+rVV10, the best at each charge that the defect held. A relaxation stops, often at its first step in the second functional, once it is predicted to gain under 4 meV more in the first or 8 meV in the second, and that gain is counted. One that runs out of steps may have up to 50 meV left. The size correction (after Kumagai and Oba) uses a static permittivity of 5.3 to 14.0 by axis."], "caution": "Some of these results are doubtful; see the notes after them.", "structure": {"cell": {"a": 3.179, "b": 12.644, "c": 5.488}, "sites": [["W", "2a", 0, 0, 0], ["Mo", "2b", 0, 0.5, 0.4978], ["S", "4e", 0, 0.1233, 0.3318], ["S", "4e", 0, 0.3769, 0.833]], "relaxed_in": "r²SCAN+rVV10", "starting_structure": "a calculated one from the Open Quantum Materials Database"}, "values": {"host_band_gap_eV": 1.53, "stable_charges": [2, 1, 0, -1], "transition_levels": [{"charges": "+2/+1", "above_valence_band_eV": 0.22, "below_conduction_band_eV": 1.31}, {"charges": "+1/0", "above_valence_band_eV": 0.86, "below_conduction_band_eV": 0.67}, {"charges": "0/-1", "above_valence_band_eV": 1.31, "below_conduction_band_eV": 0.22}], "formation_energy_with_fermi_level_at_valence_band_top_eV": {"+3": 3.15, "+2": 2.74, "+1": 2.96, "0": 3.82, "-1": 5.13, "-2": 6.82, "-3": 8.99}, "formation_energy_with_fermi_level_in_mid_gap_eV": 3.73, "growth_for_these_energies": {"favours_the_defect": "most", "chemical_potentials_from_elements_at_0_K_eV": {"Mo": -0.23}, "in_equilibrium_with": ["elemental W", "solid MoS₂ from the Materials Project"]}, "opposite_growth": {"chemical_potentials_from_elements_at_0_K_eV": {"Mo": -2.97}, "in_equilibrium_with": ["elemental S", "solid WS₂ from the Materials Project"], "adds_to_formation_energy_eV": 2.75}, "unpaired_electrons": {"+2": 0, "+1": 1, "0": 0, "-1": 1}, "capture_of_a_carrier": {"charge_before": 0, "captures": "hole", "zero_phonon_line_eV": 0.86, "relaxation_energy_eV": 0.12, "mean_phonon_energy_meV": 30, "huang_rhys_factor": 4.0, "classical_barrier_to_nonradiative_capture_eV": 1.17, "emission_peak_if_radiative_eV": 0.74, "emission_width_at_300_K_eV": 0.19}}, "ground_state": {"method": "r²SCAN+rVV10", "program": "our DFT code", "energy_above_hull_meV_per_atom": 3, "magnetic_order": "none"}, "notes_on_the_results": {"notes": ["Aligned by the mean electrostatic potential, HSE06's valence-band top lies 0.26 eV below r²SCAN+rVV10's, and its conduction-band bottom 0.19 eV above r²SCAN+rVV10's, whose gap is 1.08 eV with the supercell's settings. These values leave out spin–orbit coupling, which narrows the ground state's gap by 0.05 eV. Unless it is said below, a deep level stays put while those edges move, so its depth changes by that edge's shift.", "At a charge of +2, it has 4 S at 2.26 to 2.35 Å. At a charge of +1, with one unpaired electron and 58% of the atoms' spin on one Mo, it has 4 S at 2.30 to 2.35 Å. At a charge of 0, it has 4 S at 2.28 to 2.31 Å. At a charge of −1, with one unpaired electron and 68% of the atoms' spin on three Mo, it has 4 S at 2.25 to 2.30 Å.", "These energies put the crystal 3 meV per atom above its competing phases of other formulas, which is within the functional's error, so it is taken as level with them, which narrows the chemical potentials' range or fixes them. From its element at 0 K, whatever else that would form, it costs 0.22 eV less.", "At a charge of 0 the defect can capture a hole from the valence-band top, which frees 0.86 eV. The atoms then move, by 1.6 amu^½ Å in mass-weighted distance, and give 0.12 eV to phonons, so the emission peaks at 0.74 eV. By the forces that set off that motion, the phonons' mean energy is 30 meV, and so the Huang–Rhys factor is 4.0. That makes the band 0.14 eV wide at half its height in the cold, and 0.19 eV at 300 K. The two states' parabolas cross 1.2 eV up, which is the classical barrier to capture without light. Any error in HSE06's gap passes into these energies. Stiff modes rule the phonons' mean energy, so the Huang–Rhys factor is a lower bound. In our tests in GaN, this method's emission peaks were 0.15 to 0.9 eV too low.", "Where Mo has a partly filled d or f shell, its levels are less sure, since r²SCAN misplaces such a shell. That near the valence-band top, and at so high a charge, (+2/+1) may not lie in the gap at all, given the error of the correction for the cell's size.", "These numbers aren't settled, and are only for information. With the Fermi level at the valence-band top, the formation energy came out at 11.56 eV at a charge of −4.", "With the Fermi level at the valence-band top, the formation energy is 4.26 eV at a charge of +4. By these runs that charge is never stable, and in a larger cell the defect may not keep it.", "At a charge of +3 and −3, where it isn't stable, the last carriers may be the band's own, which only so small a cell holds near the defect. The size correction reaches 2.3 eV, so the energy at a charge of +3 is less sure. The level (+2/+1) lies inside r²SCAN's own valence band, and would leave the gap if it moved with that edge to HSE06's. Each charge's spin was chosen in PBEsol, at a k-point that splits degenerate levels, so a higher one may be the true one. Only its likeliest places were calculated, so a lower one may have been missed. Only the nearest neighbours are listed, so longer bonds may be left out.", "The remaining notes are on the crystal's structure and ground state.", "At its size, the gap in r²SCAN+rVV10 is typically 20 to 40% too narrow, by our tests, and can be under half the real one."]}, "run_times": {"this_property": ["Our DFT code, r²SCAN single point, 2 runs (6 atoms): 5 s (120 k-points) and 9 s (360 k-points) on 4 vCPUs (AMD EPYC).", "Our DFT code, r²SCAN single point with band energies, 4 runs (6 atoms): from 6 s (120 k-points, bands at 35 k-points) to 8 s (162 k-points, bands at 4 k-points) on 4 vCPUs (AMD EPYC), summing to 30 s.", "Our DFT code, HSE06 single point with band energies (6 atoms, 162 k-points, bands at 3 k-points): 60 s on 16 vCPUs (AMD EPYC).", "Our DFT code, r²SCAN DFPT Γ-point phonons, permittivity and Born charges with their ground state (6 atoms, 160 k-points, further k-points of its own for the field's response): 25 s on 16 vCPUs (AMD EPYC).", "pydefect, finite-size charge corrections, 35 runs: 2 to 4 s each on 4 vCPUs (AMD EPYC), summing to 98 s.", "Its runs, timed or not, include those on the perfect crystal, and any on an element, but not those behind its hull of competing phases."]}}